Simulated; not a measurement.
{"formula": "Hf12In3Bi", "space_group": "P4/mmm", "property": "optical response and colour of a metal", "method": {"name": "r²SCAN", "program": "dft", "known_error": "In our tests on 21 metals, its reflectance near 633 nm missed the measured one by 4 percentage points in the median, but by 19 to 28 in copper, TiN and AuAl₂, and in an earlier test by 38 in VN."}, "notes": ["The spectrum is that of independent particles, without local fields or spin–orbit coupling. The free electrons' damping isn't calculated, but taken as 0.1 eV. The transitions between bands are smeared by 0.1 eV, and their lifetimes, which would smooth peaks and dips, are left out.", "A reflectance is a flat surface's at normal incidence, and the colour is that of its mirror reflection in daylight. They and ε are means over polarisations. The film is free-standing and has that mean ε, and the sunlight is AM1.5G. The sphere is far smaller than the wavelength, and a value for a range is a mean over photon energy.", "The lowest plasmon is taken as the first energy at which ε₁ rises through zero with an ε₂ under 2, or under 5 if that zero is sharp. The strongest peak of energy loss can lie far higher. Over 8 eV ε₁ often grazes zero, so the plasmon can be many eV wide, and another zero could have counted. Its energy hasn't been tested against measurement."], "structure": {"cell": {"a": 4.413, "c": 17.835}, "sites": [["Hf", "1a", 0, 0, 0], ["Hf", "1b", 0, 0, 0.5], ["Hf", "2g", 0, 0, 0.2463], ["Hf", "4i", 0, 0.5, 0.1236], ["Hf", "4i", 0, 0.5, 0.3702], ["In", "1c", 0.5, 0.5, 0], ["In", "2h", 0.5, 0.5, 0.2485], ["Bi", "1d", 0.5, 0.5, 0.5]], "relaxed_in": "r²SCAN", "starting_structure": "a calculated one from the Alexandria database"}, "values": {"unscreened_plasma_energy_of_free_electrons_eV": 2.86, "least_unscreened_plasma_energy_over_polarisations_eV": 2.48, "polarisation_of_plasmon_and_onset": "across c", "lowest_plasmon_eV": 16.64, "interband_onset_eV": null, "reflectance_percent": {"450 nm": 50, "550 nm": 54, "633 nm": 60, "650 nm": 60}, "permittivity_at_633_nm": {"ε1": -5.3, "ε2": 21}, "interband_ε2": {"0.5 eV": 80, "0.75 eV": 60, "1 eV": 53, "1.25 eV": 42, "1.5 eV": 31, "2 eV": 20, "3 eV": 14, "5 eV": 8.4}, "plasmonic_quality_−ε1/ε2_at_633_nm": 0.26, "colour_CIELAB": {"L*": 79, "a*": 2, "b*": 4, "C*": 4}, "sunlight_absorbed_by_an_opaque_piece_percent": 39, "daylight_through_a_10_nm_film_percent": 24, "width_of_hyperbolic_range_eV": 0.0, "absorption_of_a_small_sphere_in_water_um2_per_um3": {"400 to 700 nm": 16, "700 to 1350 nm": 4.2}, "mean_interband_ε2_from_800_to_2500_nm": 51}, "ground_state": {"method": "r²SCAN", "program": "dft", "energy_above_hull_meV_per_atom": 30, "magnetic_order": "none"}, "notes_on_the_results": {"notes": ["The free electrons' plasma energy is 2.86 eV (3.0 across c and 2.5 along c). The plasmon is given for light polarised across c, where the crystal conducts best. That polarisation's ε₁ first rises through zero at 0.73 eV, but with an ε₂ of 60 that is too damped to count as a plasmon. The lowest zero that is sharp, or has little loss, is the plasmon at 16.64 eV.", "Up to 8 eV, the mean ε₂ of the transitions between bands has a local peak of 8.6 at 7.1 eV. For light polarised across c, the ε₂ of the transitions between bands is already over 1 at 0.3 eV, the lowest energy that is looked at, so no onset is given. A clear window, in which it stays under 1 just above the plasmon, is looked for only where the plasmon lies under 5 eV.", "The absorption of a small sphere of it in water has no strong, clear peak between 0.5 and 5 eV, but rises to 59 μm² per μm³ by 5 eV. The sphere's plasmon needs ε₁ near −3.5 and a small ε₂.", "From 0.42 eV to 0.61 eV, ε₁ is negative for one polarisation and positive for another, and that is the widest of several such stretches. But to count as hyperbolic it has to be larger in size than ε₂ in both, and no such range is 0.05 eV wide. Within that stretch it comes nearest at 0.52 eV, where ε is −6.1 + 80i across c and 4.6 + 93i along c."]}, "run_times": {"this_property": ["r²SCAN single point with independent-particle optics (16 atoms, 196 k-points, 98-point k-mesh for the optics, 343 bands, k·p interpolation between the k-points): 9.9 min on 4 vCPUs (Intel Xeon)."]}}